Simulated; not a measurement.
{"formula": "BaPtF", "space_group": "R-3m", "property": "Seebeck coefficient against doping and temperature", "of": {"carriers": "electrons"}, "method": {"name": "Boltzmann equation at a constant relaxation time, on HSE06's bands with spin–orbit coupling, as our own script fitted them to its levels and r²SCAN's", "program": "The DFT code and BoltzTraP2 26.3.1", "known_error": "In our tests on 16 doped crystals with gaps under 1 eV in r²SCAN, it missed 66 measured coefficients by 20 μV/K in the median, and nine in ten by under 70. Our checks add no k-points between the lines that a note describes, so a value can occasionally be off by several times what they show, above all where many bands cross near an edge, as in a supercell."}, "notes": ["Each mass is that of one parabolic band with as many electrons and the same conductivity or Seebeck coefficient. Those are of the electrons alone, and count the undoped crystal's own among them.", "The values without an axis are for grains of all orientations side by side.", "While one sign of carrier conducts, the coefficient depends on how the relaxation time changes with energy, and not on its length. The second set of values has scattering in proportion to the density of states, which in doped crystals missed measurements by more, nearly always falling short, and sometimes had the wrong sign.", "Doping only moves the Fermi level in the static crystal's bands, which is crude at 10²¹ per cm³. Phonon drag and polarons are left out, and whether the crystal can be so doped or so heated isn't calculated."], "caution": "Some of these results are doubtful; see the notes after them.", "structure": {"cell": {"a": 4.382, "c": 25.036}, "sites": [["Ba", "6c", 0, 0, 0.0934], ["Pt", "6c", 0, 0, 0.3346], ["F", "6c", 0, 0, 0.2007]], "relaxed_in": "r²SCAN", "starting_structure": "a calculated one from the Alexandria database"}, "values": {"net_doping_per_cm3": [1e+18, 1e+19, 1e+20, 1e+21], "seebeck_coefficient_microvolt_per_K": {"300 K": [-365, -179, -52, null], "600 K": [-451, -263, -101, null], "900 K": [-215, -306, -148, null]}, "seebeck_coefficient_with_scattering_by_density_of_states_microvolt_per_K": {"300 K": [-317, -137, -28, null], "600 K": [-404, -213, -59, null], "900 K": [-379, -258, -87, null]}, "seebeck_coefficient_by_axis_microvolt_per_K": {"a": {"300 K": [-365, -180, -54, null], "600 K": [-451, -265, -104, null], "900 K": [-163, -307, -154, null]}, "c": {"300 K": [-364, -178, -49, null], "600 K": [-451, -258, -91, null], "900 K": [-432, -303, -124, null]}}, "conductivity_over_relaxation_time_1e18_per_ohm_m_s": {"300 K": [0.075, 0.74, 6.8, null], "600 K": [0.072, 0.71, 6.6, null], "900 K": [0.18, 0.7, 6.3, null]}, "conductivity_over_relaxation_time_by_axis_1e18_per_ohm_m_s": {"a": {"300 K": [0.085, 0.83, 7.7, null], "600 K": [0.082, 0.8, 7.5, null], "900 K": [0.22, 0.8, 7.3, null]}, "c": {"300 K": [0.057, 0.56, 4.9, null], "600 K": [0.053, 0.52, 4.6, null], "900 K": [0.11, 0.49, 4.2, null]}}, "undoped_seebeck_coefficient_microvolt_per_K": {"600 K": -163, "900 K": -105}, "undoped_seebeck_coefficient_with_scattering_by_density_of_states_microvolt_per_K": {"600 K": -601, "900 K": -397}, "undoped_seebeck_coefficient_by_axis_microvolt_per_K": {"a": {"600 K": -60, "900 K": -35}, "c": {"600 K": -663, "900 K": -456}}, "undoped_conductivity_over_relaxation_time_1e18_per_ohm_m_s": {"600 K": 0.0086, "900 K": 0.16}, "undoped_conductivity_over_relaxation_time_by_axis_1e18_per_ohm_m_s": {"a": {"600 K": 0.011, "900 K": 0.2}, "c": {"600 K": 0.0044, "900 K": 0.079}}, "undoped_carriers_of_each_sign_per_cm3": {"600 K": 8.3e+16, "900 K": 1.6e+18}, "fermi_level_above_the_conduction_band_bottom_eV": {"300 K": [-0.04, 0.03, 0.2, null], "600 K": [-0.14, -0.02, 0.18, null], "900 K": [-0.21, -0.08, 0.16, null]}, "conductivity_mass_in_electron_masses": {"300 K": [0.37, 0.38, 0.42, null], "600 K": [0.39, 0.4, 0.43, null], "900 K": [0.42, 0.42, 0.45, null]}, "seebeck_mass_in_electron_masses": {"300 K": [0.37, 0.37, 0.38, null], "600 K": [0.38, 0.38, 0.39, null], "900 K": [0.4, 0.4, 0.43, null]}, "highest_power_factor_over_relaxation_time_1e10_W_per_m_K2_s": {"300 K": 2.5, "600 K": 12, "900 K": 25}, "doping_at_that_power_factor_per_cm3": {"300 K": 2e+19, "600 K": 5e+20, "900 K": 6e+20}, "seebeck_coefficient_at_that_power_factor_microvolt_per_K": {"300 K": -132, "600 K": -64, "900 K": -91}, "with_a_coefficient_of_at_least_100_microvolt_per_K": {"highest_power_factor_over_relaxation_time_1e10_W_per_m_K2_s": {"600 K": 7.0, "900 K": 18}, "doping_at_that_power_factor_per_cm3": {"600 K": 6e+19, "900 K": 3e+20}, "seebeck_coefficient_at_that_power_factor_microvolt_per_K": {"600 K": -132, "900 K": -101}}, "gap_of_these_bands_eV": 0.75}, "ground_state": {"method": "r²SCAN", "program": "dft", "energy_above_hull_meV_per_atom": 66, "magnetic_order": "none"}, "notes_on_the_results": {"notes": ["The bands are r²SCAN's, corrected by a fit to HSE06's own levels at 60 k-points. Near the edges the fit misses a point that is left out of it by about 17 meV, on average.", "The bands have a gap of 0.75 eV, against a gap of 0.49 eV in r²SCAN with spin–orbit coupling.", "Within 0.3 eV of their bottom, the conduction bands have minima at the zone-boundary point k = (0, 0, 1.5) (one valley). Here k is in the reciprocal axes of the conventional cell. Valleys with a barrier of under 15 meV between them count as one. Where two bands cross, the interpolation can make the crossing look like a valley.", "The sums count the calculated bands' states within 1.2 eV of the band edges, with BoltzTraP2's limit on the Fermi function's argument (fd._FD_XMAX) set to 60. For the second set, our script finds the mean squared velocity at each energy in bins of 0.005 meV, on up to eight randomly shifted k-meshes.", "BoltzTraP2 interpolated the bands from 1,641 k-points that symmetry leaves distinct, and misses further points near the edges by about 1 meV. The crystal's lattice planes lie up to 8.3 Å apart, so each k-point near a band edge was put on a line of 16 across the zone, at right angles to those planes. As a check, the sums were repeated with lines of half as many, and with a Fourier series that is smoother from one line to the next, each time with other random shifts. That changes the given tables of Seebeck coefficients and conductivities by 1% or less, with a coefficient's size taken as at least 86 μV/K and at most 500.", "The undoped crystal's own electrons and holes change the coefficient by 10 μV/K or more up to 10¹⁹ per cm³ at 900 K, and the second set's often at heavier doping and lower temperature too. Those values hang on the gap, and on giving electrons and holes the same relaxation time.", "The undoped values hang on the gap, and the coefficient above all on the assumption that electrons and holes have the same relaxation time. At 600 K they hold only for a perfect crystal, since a real one's defects can outnumber so few carriers. At 300 K so few carriers cross the gap that they aren't given.", "A null Seebeck coefficient at one doping is where the Fermi level would lie over 0.5 eV beyond the gap, which wasn't calculated.", "The highest power factor is sought among the dopings of 10¹⁷ to 10²¹ per cm³ that give the coefficient the carriers' own sign, and leave the Fermi level within 0.5 eV of the gap. At 600 and 900 K it is still rising at one of those limits. At 600 and 900 K its coefficient is under 100 μV/K in size, so the carriers' own conduction of heat would leave a poor thermoelectric.", "The remaining notes are on the crystal's structure and ground state.", "In our tests on compounds of Rh, Ir, Pd, Pt or Au with oxygen or a halogen, so narrow a gap in r²SCAN was typically 45 to 65% narrower than HSE06's, which may itself be too wide."]}, "run_times": {"this_property": ["r²SCAN+SOC single point with band energies, 6 runs (6 atoms, 196 k-points): from 9 s (bands at 42 k-points) to 30 s (bands at 144 k-points) on 16 vCPUs (Intel Xeon), summing to 1.9 min.", "r²SCAN+SOC single point with band energies, 2 runs (6 atoms, 196 k-points): 25 s (bands at 8 k-points) and 27 s (bands at 12 k-points) on 4 vCPUs (Intel Xeon).", "Gaussian-process model of a hybrid's correction to the bands, 4 runs: 1 to 2 s each on 4 vCPUs (AMD EPYC), summing to 6 s.", "HSE06+SOC single point with band energies, 3 runs (6 atoms, 49 k-points, light settings): from 82 s (bands at 20 k-points) to 2.3 min (bands at 16 k-points) on 16 vCPUs (Intel Xeon), summing to 5.3 min.", "r²SCAN+SOC single point with band energies, 6 runs (6 atoms, 196 k-points): from 13 s (bands at 171 k-points) to 30 s (bands at 170 k-points) on 16 vCPUs (Intel Xeon), summing to 2.3 min.", "BoltzTraP2, band interpolation and Boltzmann transport, 3 runs (6 atoms, 5 bands): from 47 s to 1.7 min (both of those: 1,641 irreducible k-points) on 4 vCPUs (AMD EPYC), summing to 3.5 min.", "BoltzTraP2, band interpolation and search for valleys (6 atoms, 5 bands, 623 irreducible k-points): 25 s on 4 vCPUs (AMD EPYC).", "Together these used 2.9 vCPU-hours."]}}